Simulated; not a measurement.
{"formula": "CaMgSi2O6", "space_group": "C2/c", "property": "the thermal expansion, the Grüneisen parameter, and the volume and bulk modulus when warm", "method": {"name": "quasi-harmonic phonons, starting from the crystal as relaxed in r²SCAN", "program": "The DFT code; the learned potential PET-OMAD; the learned potential PET-MAD; the learned potential PET-OMat", "settings": {"functional": "r2SCAN", "axes": false}, "run_in": "r²SCAN", "by_quantity": ["bulk modulus: r²SCAN, Reuss's bound at 300 K", "Grüneisen parameter: r²SCAN, quasi-harmonic to first order, at 300 K", "heat capacity: r²SCAN, quasi-harmonic to first order, at constant pressure, with the electrons' part, if any, at 300 K", "linear thermal expansion: r²SCAN, quasi-harmonic to first order, at 300 K; a mean over directions", "mean linear thermal expansion: r²SCAN, quasi-harmonic to first order; a mean over directions"], "in_general": "Phonons at a few wavevectors are calculated with the crystal pulled and pushed, after relaxing it in the chosen functional. Grüneisen's relation gives the expansion, at the volume of 0 K. Further anharmonicity and magnetic disorder are left out. For 50 simple crystals at 300 K, PBEsol and r²SCAN were typically 5–10% off measurement, and one time in ten a quarter off (Adachi, 2009; Corruccini and Gniewek, 1961; others). The DFT code gives the forces and stresses. Our own scripts take the compliance and the phonons by finite differences, and sum over the modes. Learned potentials, on structures that they relaxed, usually guide the choice of wavevectors and swelling.", "caveats": ["Learned potentials only chose its wavevectors and screened its stability.", "This first-order formula was chosen here over the full quasi-harmonic one because it matched measured expansions better, and this crystal may have been among those compared."]}, "caution": "Some of these results are doubtful; see the notes after them.", "structure": {"cell": {"a": 9.759, "b": 8.907, "c": 5.26, "beta": 105.99}, "sites": [["Ca", "4e", 0, 0.1993, 0.25], ["Mg", "4e", 0, 0.5913, 0.25], ["Si", "8f", 0.2136, 0.0935, 0.7691], ["O", "8f", 0.1156, 0.4123, 0.1425], ["O", "8f", 0.1382, 0.2505, 0.6799], ["O", "8f", 0.1494, 0.0174, 0.0028]], "relaxed_in": "r²SCAN", "starting_structure": "a measured one from the Crystallography Open Database"}, "values": {"mean_linear_thermal_expansion_at_300_K_by_r²SCAN_in_10⁻⁶/K": 8.3, "mean_linear_thermal_expansion_from_300_to_1000_K_by_r²SCAN_in_10⁻⁶/K": 9.9, "mean_Grüneisen_parameter_at_300_K_by_r²SCAN": 1.07, "thermal_pressure_coefficient_at_300_K_by_r²SCAN_in_MPa/K": 2.66, "Reuss_bulk_modulus_at_300_K_by_r²SCAN_in_GPa": "104.6 (and 111.8 at 0 K without vibrations)", "heat_capacity_at_constant_pressure_at_300_K_by_r²SCAN_in_J/(K·mol_of_atoms)": 16.7, "volume_at_300_K_with_vibrations_by_r²SCAN_in_Å³_per_atom": "11.13 (and 10.99 without them)", "mean_linear_thermal_expansion_at_300_K_in_the_full_quasi-harmonic_approximation_by_r²SCAN_in_10⁻⁶/K": 8.6, "share_of_the_positive_part_of_the_expansion_at_300_K_that_modes_with_a_negative_Grüneisen_parameter_cancel_by_r²SCAN_in_%": 0}, "notes_on_the_results": {"notes": ["Thermal expansion, quasi-harmonic to first order, in the DFT code with r²SCAN. The phonons are frozen waves at one special wavevector, in a supercell of 40 atoms, with the crystal pulled and pushed by up to 0.8%. The wavevectors were chosen by the learned potentials PET-OMAD and PET-MAD, which give 8.4 and 8.7 × 10⁻⁶/K for the mean coefficient, on structures that the potentials relaxed and DFT didn't. In our tests such a set typically missed a denser one's mean coefficient by 1%, and one time in ten by 4%.", "At 300 K the mean linear coefficient is 8.3 × 10⁻⁶/K. The mean coefficient is 3.3 at 100 K, 6.7 at 200 K, 9.2 at 400 K, 9.7 at 500 K, 10.3 at 700 K, 10.6 at 1000 K and 10.7 at 1300 K, and averages 9.9 from 300 to 1000 K. The modes and the stiffness are kept as at 0 K, so a real crystal's coefficient usually rises further when hot.", "At 300 K the coefficient is the mean Grüneisen parameter, 1.07, times the heat capacity, 2.48 J/(K cm³), over three times the bulk modulus, 106.9 GPa by Reuss's bound, all at the volume that zero-point motion gives at 0 K. The first two multiply to the thermal pressure coefficient, by which the pressure rises at fixed volume: 2.66 MPa/K. The full quasi-harmonic approximation, which lets the crystal soften as it swells and here, as a simplification, takes each frequency as a straight line in the strain, gives 8.6 × 10⁻⁶/K, and in insulators tends to overshoot.", "The lowest third of the modes, at 218 cm⁻¹ on average and with 48% of their kinetic energy on O, have a Grüneisen parameter of 1.39, and add 4.9 × 10⁻⁶/K to the mean coefficient. For the middle third (392 cm⁻¹, 66% on O) those are 0.94 and 2.7, and for the highest (831 cm⁻¹, 67% on O) 0.50 and 0.6. In our test, a finer set of wavevectors typically moved such a parameter by under 0.1, but by up to 0.4, and a frequency by up to 6%. No mode at these wavevectors has a negative Grüneisen parameter.", "Zero-point motion changes the static crystal's volume by +0.89%, and warming to 300 K by a further +0.42%, which makes 11.13 Å³ per atom. That takes the bulk modulus from the static crystal's 111.8 GPa to 104.6. The heat capacity at 300 K is 16.6 J/(K·mol of atoms) at constant volume, and 16.7 at constant pressure.", "The calculated modes' frequencies follow, in cm⁻¹ at the volume of 0 K, with each one's Grüneisen parameter under an even pressure in brackets. At q = (1, 0, 1/2): 2 × 137 (2.78), 2 × 154 (0.92), 2 × 183 (1.46), 2 × 189 (1.46), 2 × 204 (1.78), 2 × 233 (0.65), 2 × 240 (1.50), 2 × 252 (1.46), 2 × 288 (0.95), 2 × 298 (0.82), 2 × 316 (1.03), 2 × 322 (1.30), 2 × 340 (1.30), 2 × 357 (1.03), 2 × 373 (0.94), 2 × 395 (0.78), 2 × 427 (0.81), 2 × 438 (0.69), 2 × 466 (0.80), 2 × 484 (0.54), 2 × 549 (0.37), 2 × 567 (0.42), 2 × 626 (0.49), 2 × 683 (0.62), 2 × 911 (0.69), 2 × 924 (0.55), 2 × 956 (0.42), 2 × 986 (0.48), 2 × 1028 (0.62), 2 × 1080 (0.59). Here q is in the reciprocal axes of the conventional cell.", "In DFT the crystal is stable at the wavevectors that were calculated, near the volume that zero-point motion gives it, and hasn't been tested elsewhere. It is stable throughout the zone in the learned potentials PET-OMAD, PET-MAD and PET-OMat, on structures that the potentials relaxed and DFT didn't. Left out are defects, melting and other changes of phase, and any anharmonicity beyond the modes' shift with strain."], "on_the_method": {"caveats": ["The wavevectors were chosen by the learned potentials PET-OMAD and PET-MAD, which give 8.4 and 8.7 × 10⁻⁶/K for the mean coefficient, on structures that the potentials relaxed and DFT didn't. In our tests such a set typically missed a denser one's mean coefficient by 1%, and one time in ten by 4%.", "For the middle third (392 cm⁻¹, 66% on O) those are 0.94 and 2.7, and for the highest (831 cm⁻¹, 67% on O) 0.50 and 0.6. In our test, a finer set of wavevectors typically moved such a parameter by under 0.1, but by up to 0.4, and a frequency by up to 6%."]}}, "run_times": {"this_calculation": ["The learned potential PET-OMAD, relaxation, and quasi-harmonic phonons in supercells (20-atom unit cell): 83 s on 4 vCPUs (AMD EPYC).", "The learned potential PET-MAD, relaxation, and quasi-harmonic phonons in supercells (20-atom unit cell): 2.0 min on 4 vCPUs (AMD EPYC).", "The learned potential PET-OMat, relaxation, and quasi-harmonic phonons in supercells (20-atom unit cell): 84 s on 4 vCPUs (AMD EPYC).", "r²SCAN single point, 40 runs (20 atoms, 96 k-points): 9 to 32 s each on 4 vCPUs, summing to 13 min.", "r²SCAN single point, 30 runs (40 atoms, 3×3×3 k-mesh): 12 to 43 s each on 16 vCPUs, summing to 10 min.", "Together these used 4.0 vCPU-hours."]}}